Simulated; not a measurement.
{"formula": "MnTa2Se6", "space_group": "C2/m", "property": "surface energy and work function", "of": {"face": "(4 0 -1)", "termination": "Se, with Ta at 0.97 Å beneath it as cut"}, "method": {"name": "r²SCAN+rVV10 on a slab", "program": "dft", "known_error": "In our r²SCAN tests on four faces of Fe and Ni, work functions were 0.25 to 1.0 eV too low, and Fe's mean surface energy matched measurement; other magnets' are untested."}, "notes": ["The slab was started in the crystal's magnetic order, and no other was tried at the face.", "The surface stress is rough: in our test on one face of a metal, it went from 0.8 to 1.9 N/m with the mesh and the thickness.", "Layers, chains or molecules can stay where the learned potential left them, with forces under the limit, so the outer atoms' moves are unsure.", "The moments are sizes, for each element's outermost atoms, however deep those lie. Each is within a sphere whose radius is about 0.4 of its atom's shortest bond, so a change in that bond at the face changes the value by that alone.", "The cut isn't flat, but goes round some atoms.", "The cut breaks 3.5 Ta–Se (2.58 Å) and 3.5 Ta–Ta (3.32 Å) bonds per nm², for the two new faces together.", "The slab is bare and stoichiometric. A learned potential (PET-OMat) chose its cut and starting positions, from which r²SCAN+rVV10 relaxed it. A reconstruction may have been missed, and no other thickness was tried.", "The values leave out spin–orbit coupling.", "The remaining notes are on the crystal's structure and ground state.", "Without a U, r²SCAN+rVV10 can turn an insulating sulfide or selenide with moments into a metal, as r²SCAN did GaV₄S₈ in our tests, though most such metals had no gap in HSE06 either.", "r²SCAN+rVV10 can give a metal moments that are too large, or that the real one lacks, and can choose the wrong order."], "caution": "The crystal's structure or ground state is in some doubt; see the notes after the results.", "values": {"surface_energy_J_per_m2": 0.31, "work_function_eV": 5.2, "tensile_surface_stress_averaged_over_directions_N_per_m": -0.4, "outer_atoms_move_out_from_slab_middle_A": {"Se": 0.28}, "moment_within_spheres_of_topmost_atoms_μB": {"Mn": 4.21}, "their_moment_within_spheres_in_the_crystal_μB": {"Mn": 3.39}}, "structure": {"cell": {"a": 13.77, "b": 3.522, "c": 8.551, "beta": 107.68}, "sites": [["Mn", "2a", 0, 0, 0], ["Ta", "4i", 0.3281, 0, 0.6508], ["Se", "4i", 0.132, 0, 0.5432], ["Se", "4i", 0.1893, 0, 0.1365], ["Se", "4i", 0.4772, 0, 0.1928]], "relaxed_in": "r²SCAN+rVV10", "starting_structure": "a calculated one from the Alexandria database", "slab": {"atoms": 36, "thickness_A": 13.7, "surface_cell": {"a": 3.52, "b": 16.48, "gamma": 83.9}}}, "ground_state": {"method": "r²SCAN+rVV10", "program": "dft", "energy_above_hull_meV_per_atom": 30, "magnetic_order": "ferromagnetic", "kind_of_order_is_decided_in_this_method": false}, "notes_on_the_results": {"notes": ["The remaining notes are on the crystal's structure and ground state.", "The magnetic order is undecided, since the lowest states are too close to rank with confidence."]}, "run_times": {"this_property": ["The learned potential PET-OMat, first guess at the structure, which DFT may not use (9 atoms): 10 s on 4 vCPUs (AMD EPYC).", "The learned potential PET-OMat, screening and relaxations of candidate slabs, 3 runs (at most 96 atoms): from 1.8 min (1 face) to 5.4 min (15 faces) on 16 vCPUs, summing to 9.8 min.", "r²SCAN+rVV10 relaxation in a fixed cell, 3 runs (spin-polarised, cell with vacuum): from 84 s (18 atoms, 44 k-points, 4 steps) to 4.1 min (36 atoms, 33 k-points, 14 steps) on 16 vCPUs, summing to 8.6 min.", "r²SCAN+rVV10 single point, 6 runs (spin-polarised): from 42 s (9 atoms, 1,056 k-points) to 2.4 min (9 atoms, 1,216 k-points) on 16 vCPUs, summing to 7.6 min.", "Together these used 7.0 vCPU-hours.", "These runs were for 3 cuts of its faces together."]}}